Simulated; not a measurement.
{"series": "On the (111) face of a fluorite difluoride, a metal atom takes 2 NMe₂ in exchange for the surface's halide", "what_changes": "the compound", "about": "These values are gathered from the members' own records, and the series may have further members that aren't given here. A pair of members is compared in the methods that have both. The methods disagree on it if two put it in opposite orders, each by more than any stated margin, and it's otherwise too close to tell if one is within that margin. Signs are counted likewise. A percentage is null where the mean size is within the margin. Agreement between methods doesn't show that they're right.", "quantities": [{"quantity": "the energy to take up the last ligand from its acid, in eV", "methods_and_checks": ["A model of a step in thermal atomic layer etching. Materials and reagents are varied systematically, so this pair needn't be a known or workable etch. Each value is the energy of its equation's right side less the left, so a large positive one is a very unfavourable step. What isn't in square brackets is a gas. Each gas is the one written molecule, though some would condense or form dimers, as those of Al and Ga do strongly. Plane-wave PAW DFT, with no zero-point terms. Learned potentials proposed the structures, r²SCAN+rVV10 converged them, and any other method is a single point on those. RPBE has no dispersion term, so can put a state that dispersion binds, as it does a large adsorbed molecule, far too high. This sort missed our check against the temperatures at which chlorosilanes and TiCl₄ begin to etch fluoride powders, which tests only an order. Over 17 cases, the energy of an atom's whole removal from one flat face in r²SCAN+rVV10 put 28 of 38 like pairs (74%) in the measured order, where the mark was 75% and chance gives 50%. Those cases rest on seven slabs, and no other ligand or sort of surface was tested. With two or more ligands on the atom, one search alone can miss a far lower form. "], "members": [{"member": "BaF₂", "note": "[Ba with 1 NMe₂] + HNMe₂ → [Ba with 2 NMe₂] + HF. With 1 NMe₂, a ligand is mainly bonded to a neighbouring Ba atom. NMe₂ is dimethylamide.", "r²SCAN+rVV10": 2.14, "HSE06-D3(BJ)": 2.08, "rev-vdW-DF2": 2.15, "RPBE": 2.75, "ωB97M-V": 2.14}, {"member": "CaF₂", "note": "[Ca with 1 NMe₂] + HNMe₂ → [Ca with 2 NMe₂] + HF. NMe₂ is dimethylamide. By a learned potential, the surface with 2 NMe₂ on its Ca atom and 2 F fewer is metastable by about 1.0 eV.", "r²SCAN+rVV10": 2.17, "HSE06-D3(BJ)": 2.06, "rev-vdW-DF2": 2.17, "RPBE": 2.75, "ωB97M-V": 2.18}, {"member": "CdF₂", "note": "[Cd with 1 NMe₂] + HNMe₂ → [Cd with 2 NMe₂] + HF. NMe₂ is dimethylamide. By a learned potential, the surface with 2 NMe₂ on its Cd atom and 2 F fewer is metastable by about 2.3 eV.", "r²SCAN+rVV10": 1.14, "HSE06-D3(BJ)": 1.04, "rev-vdW-DF2": 1.01, "RPBE": 1.61}, {"member": "PbF₂", "note": "[Pb with 1 NMe₂] + HNMe₂ → [Pb with 2 NMe₂] + HF. With 2 NMe₂, 2 of the surface's own F have gone to new sites, and that state's energy includes this, on which the methods can differ much. NMe₂ is dimethylamide. With a first anionic ligand this site rebuilds locally, which in three cases gained only 0.1 to 0.2 eV in r²SCAN+rVV10. The other methods probably differ mostly over that, and not over the exchange. The vacancy rebuilds likewise. The whole face can rebuild to a lower form. Its own record lists a doubt.", "r²SCAN+rVV10": 1.24, "HSE06-D3(BJ)": 1.21, "rev-vdW-DF2": 1.43, "RPBE": 2.07, "ωB97M-V": 1.29}, {"member": "SrF₂", "note": "[Sr with 1 NMe₂] + HNMe₂ → [Sr with 2 NMe₂] + HF. NMe₂ is dimethylamide.", "r²SCAN+rVV10": 2.19, "HSE06-D3(BJ)": 2.08, "rev-vdW-DF2": 2.18, "RPBE": 2.71, "ωB97M-V": 2.18}], "agreement": {"margin": 0.03, "all methods but RPBE": {"on_each_member's_sign": {"agree": 5, "disagree": 0}, "on_each_pair's_order": {"agree": 7, "disagree": 0, "too_close_to_tell": 3}}, "all methods": {"on_each_member's_sign": {"agree": 5, "disagree": 0}, "on_each_pair's_order": {"agree": 7, "disagree": 1, "too_close_to_tell": 2}}, "HSE06-D3(BJ) against r²SCAN+rVV10": {"on_each_member's_sign": {"agree": 5, "disagree": 0}, "on_each_pair's_order": {"agree": 7, "disagree": 0, "too_close_to_tell": 3}, "mean_difference": -0.082, "mean_absolute_difference_as_percent_of_the_mean_size": 4.6, "mean_absolute_difference_in_changes_between_members_as_percent_of_their_mean_size": 6.9}, "rev-vdW-DF2 against r²SCAN+rVV10": {"on_each_member's_sign": {"agree": 5, "disagree": 0}, "on_each_pair's_order": {"agree": 7, "disagree": 0, "too_close_to_tell": 3}, "mean_difference": 0.012, "mean_absolute_difference_as_percent_of_the_mean_size": 3.8, "mean_absolute_difference_in_changes_between_members_as_percent_of_their_mean_size": 21.8}, "ωB97M-V against r²SCAN+rVV10": {"on_each_member's_sign": {"agree": 4, "disagree": 0}, "on_each_pair's_order": {"agree": 4, "disagree": 0, "too_close_to_tell": 2}, "mean_difference": 0.0125, "mean_absolute_difference_as_percent_of_the_mean_size": 0.9, "mean_absolute_difference_in_changes_between_members_as_percent_of_their_mean_size": 6.6}, "RPBE against r²SCAN+rVV10": {"on_each_member's_sign": {"agree": 5, "disagree": 0}, "on_each_pair's_order": {"agree": 7, "disagree": 1, "too_close_to_tell": 2}, "mean_difference": 0.602, "mean_absolute_difference_as_percent_of_the_mean_size": 33.9, "mean_absolute_difference_in_changes_between_members_as_percent_of_their_mean_size": 26.7}}}, {"quantity": "the energy for the atom to leave with its ligands, in eV", "methods_and_checks": ["A model of a step in thermal atomic layer etching. Materials and reagents are varied systematically, so this pair needn't be a known or workable etch. Each value is the energy of its equation's right side less the left, so a large positive one is a very unfavourable step. What isn't in square brackets is a gas. Each gas is the one written molecule, though some would condense or form dimers, as those of Al and Ga do strongly. Plane-wave PAW DFT, with no zero-point terms. Learned potentials proposed the structures, r²SCAN+rVV10 converged them, and any other method is a single point on those. RPBE has no dispersion term, so can put a state that dispersion binds, as it does a large adsorbed molecule, far too high. This sort missed our check against the temperatures at which chlorosilanes and TiCl₄ begin to etch fluoride powders, which tests only an order. Over 17 cases, the energy of an atom's whole removal from one flat face in r²SCAN+rVV10 put 28 of 38 like pairs (74%) in the measured order, where the mark was 75% and chance gives 50%. Those cases rest on seven slabs, and no other ligand or sort of surface was tested. With two or more ligands on the atom, one search alone can miss a far lower form. "], "members": [{"member": "BaF₂", "note": "[Ba with 2 NMe₂] → [vacancy] + Ba(NMe₂)₂.", "r²SCAN+rVV10": 5.04, "HSE06-D3(BJ)": 4.98, "rev-vdW-DF2": 4.46, "RPBE": 2.38, "ωB97M-V": 5.31}, {"member": "CaF₂", "note": "[Ca with 2 NMe₂] → [vacancy] + Ca(NMe₂)₂. By a learned potential, the surface with 2 NMe₂ on its Ca atom and 2 F fewer is metastable by about 1.0 eV.", "r²SCAN+rVV10": 5.52, "HSE06-D3(BJ)": 5.56, "rev-vdW-DF2": 4.83, "RPBE": 2.69, "ωB97M-V": 5.65}, {"member": "CdF₂", "note": "[Cd with 2 NMe₂] → [vacancy] + Cd(NMe₂)₂. By a learned potential, the surface with 2 NMe₂ on its Cd atom and 2 F fewer is metastable by about 2.3 eV.", "r²SCAN+rVV10": 3.98, "HSE06-D3(BJ)": 3.51, "rev-vdW-DF2": 3.1, "RPBE": 0.8}, {"member": "PbF₂", "note": "[Pb with 2 NMe₂] → [vacancy] + Pb(NMe₂)₂. With 2 NMe₂, 2 of the surface's own F have gone to new sites, and that state's energy includes this, on which the methods can differ much. With a first anionic ligand this site rebuilds locally, which in three cases gained only 0.1 to 0.2 eV in r²SCAN+rVV10. The other methods probably differ mostly over that, and not over the exchange. The vacancy rebuilds likewise. The whole face can rebuild to a lower form. Its own record lists a doubt.", "r²SCAN+rVV10": 1.84, "HSE06-D3(BJ)": 2.11, "rev-vdW-DF2": 1.81, "RPBE": 0.5, "ωB97M-V": 1.82}, {"member": "SrF₂", "note": "[Sr with 2 NMe₂] → [vacancy] + Sr(NMe₂)₂.", "r²SCAN+rVV10": 5.77, "HSE06-D3(BJ)": 5.76, "rev-vdW-DF2": 5.13, "RPBE": 3.1, "ωB97M-V": 5.91}], "agreement": {"margin": 0.03, "all methods but RPBE": {"on_each_member's_sign": {"agree": 5, "disagree": 0}, "on_each_pair's_order": {"agree": 10, "disagree": 0}}, "all methods": {"on_each_member's_sign": {"agree": 5, "disagree": 0}, "on_each_pair's_order": {"agree": 10, "disagree": 0}}, "HSE06-D3(BJ) against r²SCAN+rVV10": {"on_each_member's_sign": {"agree": 5, "disagree": 0}, "on_each_pair's_order": {"agree": 10, "disagree": 0}, "mean_difference": -0.046, "mean_absolute_difference_as_percent_of_the_mean_size": 3.8, "mean_absolute_difference_in_changes_between_members_as_percent_of_their_mean_size": 16.8}, "rev-vdW-DF2 against r²SCAN+rVV10": {"on_each_member's_sign": {"agree": 5, "disagree": 0}, "on_each_pair's_order": {"agree": 10, "disagree": 0}, "mean_difference": -0.564, "mean_absolute_difference_as_percent_of_the_mean_size": 12.7, "mean_absolute_difference_in_changes_between_members_as_percent_of_their_mean_size": 19.3}, "ωB97M-V against r²SCAN+rVV10": {"on_each_member's_sign": {"agree": 4, "disagree": 0}, "on_each_pair's_order": {"agree": 6, "disagree": 0}, "mean_difference": 0.13, "mean_absolute_difference_as_percent_of_the_mean_size": 3.1, "mean_absolute_difference_in_changes_between_members_as_percent_of_their_mean_size": 7.2}, "RPBE against r²SCAN+rVV10": {"on_each_member's_sign": {"agree": 5, "disagree": 0}, "on_each_pair's_order": {"agree": 10, "disagree": 0}, "mean_difference": -2.54, "mean_absolute_difference_as_percent_of_the_mean_size": 57.2, "mean_absolute_difference_in_changes_between_members_as_percent_of_their_mean_size": 41.0}}}, {"quantity": "the energy of the whole removal from this site, in eV", "methods_and_checks": ["A model of a step in thermal atomic layer etching. Materials and reagents are varied systematically, so this pair needn't be a known or workable etch. Each value is the energy of its equation's right side less the left, so a large positive one is a very unfavourable step. What isn't in square brackets is a gas. Each gas is the one written molecule, though some would condense or form dimers, as those of Al and Ga do strongly. Plane-wave PAW DFT, with no zero-point terms. Learned potentials proposed the structures, r²SCAN+rVV10 converged them, and any other method is a single point on those. RPBE has no dispersion term, so can put a state that dispersion binds, as it does a large adsorbed molecule, far too high. This sort missed our check against the temperatures at which chlorosilanes and TiCl₄ begin to etch fluoride powders, which tests only an order. Over 17 cases, the energy of an atom's whole removal from one flat face in r²SCAN+rVV10 put 28 of 38 like pairs (74%) in the measured order, where the mark was 75% and chance gives 50%. Those cases rest on seven slabs, and no other ligand or sort of surface was tested. With two or more ligands on the atom, one search alone can miss a far lower form. "], "members": [{"member": "BaF₂", "note": "[surface] + 2 HNMe₂ → [vacancy] + Ba(NMe₂)₂ + 2 HF.", "r²SCAN+rVV10": 9.4, "HSE06-D3(BJ)": 9.15, "rev-vdW-DF2": 8.81, "RPBE": 7.72, "ωB97M-V": 9.66}, {"member": "CaF₂", "note": "[surface] + 2 HNMe₂ → [vacancy] + Ca(NMe₂)₂ + 2 HF.", "r²SCAN+rVV10": 9.89, "HSE06-D3(BJ)": 9.69, "rev-vdW-DF2": 9.19, "RPBE": 8.11, "ωB97M-V": 10.04}, {"member": "CdF₂", "note": "[surface] + 2 HNMe₂ → [vacancy] + Cd(NMe₂)₂ + 2 HF.", "r²SCAN+rVV10": 6.11, "HSE06-D3(BJ)": 5.44, "rev-vdW-DF2": 4.98, "RPBE": 3.87, "ωB97M-V": 6.09}, {"member": "PbF₂", "note": "[surface] + 2 HNMe₂ → [vacancy] + Pb(NMe₂)₂ + 2 HF. With a first anionic ligand this site rebuilds locally, which in three cases gained only 0.1 to 0.2 eV in r²SCAN+rVV10. The other methods probably differ mostly over that, and not over the exchange. The vacancy rebuilds likewise. The whole face can rebuild to a lower form. Its own record lists a doubt.", "r²SCAN+rVV10": 4.58, "HSE06-D3(BJ)": 4.83, "rev-vdW-DF2": 4.96, "RPBE": 4.91, "ωB97M-V": 4.69}, {"member": "SrF₂", "note": "[surface] + 2 HNMe₂ → [vacancy] + Sr(NMe₂)₂ + 2 HF.", "r²SCAN+rVV10": 10.18, "HSE06-D3(BJ)": 9.92, "rev-vdW-DF2": 9.52, "RPBE": 8.46, "ωB97M-V": 10.31}], "agreement": {"margin": 0.03, "all methods but RPBE": {"on_each_member's_sign": {"agree": 5, "disagree": 0}, "on_each_pair's_order": {"agree": 9, "disagree": 0, "too_close_to_tell": 1}}, "all methods": {"on_each_member's_sign": {"agree": 5, "disagree": 0}, "on_each_pair's_order": {"agree": 9, "disagree": 1}}, "HSE06-D3(BJ) against r²SCAN+rVV10": {"on_each_member's_sign": {"agree": 5, "disagree": 0}, "on_each_pair's_order": {"agree": 10, "disagree": 0}, "mean_difference": -0.226, "mean_absolute_difference_as_percent_of_the_mean_size": 4.1, "mean_absolute_difference_in_changes_between_members_as_percent_of_their_mean_size": 12.7}, "rev-vdW-DF2 against r²SCAN+rVV10": {"on_each_member's_sign": {"agree": 5, "disagree": 0}, "on_each_pair's_order": {"agree": 9, "disagree": 0, "too_close_to_tell": 1}, "mean_difference": -0.54, "mean_absolute_difference_as_percent_of_the_mean_size": 8.6, "mean_absolute_difference_in_changes_between_members_as_percent_of_their_mean_size": 20.9}, "ωB97M-V against r²SCAN+rVV10": {"on_each_member's_sign": {"agree": 5, "disagree": 0}, "on_each_pair's_order": {"agree": 10, "disagree": 0}, "mean_difference": 0.126, "mean_absolute_difference_as_percent_of_the_mean_size": 1.7, "mean_absolute_difference_in_changes_between_members_as_percent_of_their_mean_size": 4.0}, "RPBE against r²SCAN+rVV10": {"on_each_member's_sign": {"agree": 5, "disagree": 0}, "on_each_pair's_order": {"agree": 9, "disagree": 1}, "mean_difference": -1.42, "mean_absolute_difference_as_percent_of_the_mean_size": 19.3, "mean_absolute_difference_in_changes_between_members_as_percent_of_their_mean_size": 35.0}}}, {"quantity": "the energy of the whole removal from the bulk crystal, in eV", "methods_and_checks": ["A model of a step in thermal atomic layer etching. Materials and reagents are varied systematically, so this pair needn't be a known or workable etch. Each value is the energy of its equation's right side less the left, so a large positive one is a very unfavourable step. What isn't in square brackets is a gas. Each gas is the one written molecule, though some would condense or form dimers, as those of Al and Ga do strongly. Plane-wave PAW DFT, with no zero-point terms. Learned potentials proposed the structures, r²SCAN+rVV10 converged them, and any other method is a single point on those. RPBE has no dispersion term, so can put a state that dispersion binds, as it does a large adsorbed molecule, far too high. This sort missed our check against the temperatures at which chlorosilanes and TiCl₄ begin to etch fluoride powders, which tests only an order. Over 17 cases, the energy of an atom's whole removal from one flat face in r²SCAN+rVV10 put 28 of 38 like pairs (74%) in the measured order, where the mark was 75% and chance gives 50%. Those cases rest on seven slabs, and no other ligand or sort of surface was tested. With two or more ligands on the atom, one search alone can miss a far lower form. "], "members": [{"member": "BaF₂", "note": "[Ba's share of the crystal] + 2 HNMe₂ → Ba(NMe₂)₂ + 2 HF.", "r²SCAN+rVV10": 7.45, "HSE06-D3(BJ)": 7.3, "rev-vdW-DF2": 6.99, "RPBE": 6.21, "ωB97M-V": 7.62}, {"member": "CaF₂", "note": "[Ca's share of the crystal] + 2 HNMe₂ → Ca(NMe₂)₂ + 2 HF.", "r²SCAN+rVV10": 7.96, "HSE06-D3(BJ)": 7.81, "rev-vdW-DF2": 7.4, "RPBE": 6.55, "ωB97M-V": 7.98}, {"member": "CdF₂", "note": "[Cd's share of the crystal] + 2 HNMe₂ → Cd(NMe₂)₂ + 2 HF.", "r²SCAN+rVV10": 4.64, "HSE06-D3(BJ)": 4.17, "rev-vdW-DF2": 3.72, "RPBE": 2.96, "ωB97M-V": 4.57}, {"member": "PbF₂", "note": "[Pb's share of the crystal] + 2 HNMe₂ → Pb(NMe₂)₂ + 2 HF. Its own record lists a doubt.", "r²SCAN+rVV10": 4.31, "HSE06-D3(BJ)": 4.09, "rev-vdW-DF2": 3.94, "RPBE": 3.38, "ωB97M-V": 4.32}, {"member": "SrF₂", "note": "[Sr's share of the crystal] + 2 HNMe₂ → Sr(NMe₂)₂ + 2 HF.", "r²SCAN+rVV10": 8.02, "HSE06-D3(BJ)": 7.85, "rev-vdW-DF2": 7.5, "RPBE": 6.7, "ωB97M-V": 8.07}], "agreement": {"margin": 0.03, "all methods but RPBE": {"on_each_member's_sign": {"agree": 5, "disagree": 0}, "on_each_pair's_order": {"agree": 9, "disagree": 1}}, "all methods": {"on_each_member's_sign": {"agree": 5, "disagree": 0}, "on_each_pair's_order": {"agree": 9, "disagree": 1}}, "HSE06-D3(BJ) against r²SCAN+rVV10": {"on_each_member's_sign": {"agree": 5, "disagree": 0}, "on_each_pair's_order": {"agree": 10, "disagree": 0}, "mean_difference": -0.232, "mean_absolute_difference_as_percent_of_the_mean_size": 3.6, "mean_absolute_difference_in_changes_between_members_as_percent_of_their_mean_size": 6.6}, "rev-vdW-DF2 against r²SCAN+rVV10": {"on_each_member's_sign": {"agree": 5, "disagree": 0}, "on_each_pair's_order": {"agree": 9, "disagree": 1}, "mean_difference": -0.566, "mean_absolute_difference_as_percent_of_the_mean_size": 8.7, "mean_absolute_difference_in_changes_between_members_as_percent_of_their_mean_size": 11.2}, "ωB97M-V against r²SCAN+rVV10": {"on_each_member's_sign": {"agree": 5, "disagree": 0}, "on_each_pair's_order": {"agree": 10, "disagree": 0}, "mean_difference": 0.036, "mean_absolute_difference_as_percent_of_the_mean_size": 1.0, "mean_absolute_difference_in_changes_between_members_as_percent_of_their_mean_size": 4.8}, "RPBE against r²SCAN+rVV10": {"on_each_member's_sign": {"agree": 5, "disagree": 0}, "on_each_pair's_order": {"agree": 9, "disagree": 1}, "mean_difference": -1.32, "mean_absolute_difference_as_percent_of_the_mean_size": 20.3, "mean_absolute_difference_in_changes_between_members_as_percent_of_their_mean_size": 15.5}}}, {"quantity": "the energy to take up the last ligand from another reagent, in eV", "methods_and_checks": ["A model of a step in thermal atomic layer etching. Materials and reagents are varied systematically, so this pair needn't be a known or workable etch. Each value is the energy of its equation's right side less the left, so a large positive one is a very unfavourable step. What isn't in square brackets is a gas. Each gas is the one written molecule, though some would condense or form dimers, as those of Al and Ga do strongly. Plane-wave PAW DFT, with no zero-point terms. Learned potentials proposed the structures, r²SCAN+rVV10 converged them, and any other method is a single point on those. RPBE has no dispersion term, so can put a state that dispersion binds, as it does a large adsorbed molecule, far too high. This sort missed our check against the temperatures at which chlorosilanes and TiCl₄ begin to etch fluoride powders, which tests only an order. Over 17 cases, the energy of an atom's whole removal from one flat face in r²SCAN+rVV10 put 28 of 38 like pairs (74%) in the measured order, where the mark was 75% and chance gives 50%. Those cases rest on seven slabs, and no other ligand or sort of surface was tested. With two or more ligands on the atom, one search alone can miss a far lower form. "], "members": [{"member": "BaF₂", "note": "[Ba with 1 NMe₂] + Ga(NMe₂)₃ → [Ba with 2 NMe₂] + GaF(NMe₂)₂. With 1 NMe₂, a ligand is mainly bonded to a neighbouring Ba atom.", "r²SCAN+rVV10": 1.4, "HSE06-D3(BJ)": 1.39, "rev-vdW-DF2": 1.46, "RPBE": 1.84, "ωB97M-V": 1.44}, {"member": "CaF₂", "note": "[Ca with 1 NMe₂] + Ga(NMe₂)₃ → [Ca with 2 NMe₂] + GaF(NMe₂)₂. By a learned potential, the surface with 2 NMe₂ on its Ca atom and 2 F fewer is metastable by about 1.0 eV.", "r²SCAN+rVV10": 1.44, "HSE06-D3(BJ)": 1.38, "rev-vdW-DF2": 1.48, "RPBE": 1.84, "ωB97M-V": 1.48}, {"member": "CdF₂", "note": "[Cd with 1 NMe₂] + Ga(NMe₂)₃ → [Cd with 2 NMe₂] + GaF(NMe₂)₂. By a learned potential, the surface with 2 NMe₂ on its Cd atom and 2 F fewer is metastable by about 2.3 eV.", "r²SCAN+rVV10": 0.41, "HSE06-D3(BJ)": 0.35, "rev-vdW-DF2": 0.32, "RPBE": 0.7}, {"member": "PbF₂", "note": "[Pb with 1 NMe₂] + Ga(NMe₂)₃ → [Pb with 2 NMe₂] + GaF(NMe₂)₂. With 2 NMe₂, 2 of the surface's own F have gone to new sites, and that state's energy includes this, on which the methods can differ much. With a first anionic ligand this site rebuilds locally, which in three cases gained only 0.1 to 0.2 eV in r²SCAN+rVV10. The other methods probably differ mostly over that, and not over the exchange. The vacancy rebuilds likewise. The whole face can rebuild to a lower form. Its own record lists a doubt.", "r²SCAN+rVV10": 0.5, "HSE06-D3(BJ)": 0.53, "rev-vdW-DF2": 0.74, "RPBE": 1.16, "ωB97M-V": 0.59}, {"member": "SrF₂", "note": "[Sr with 1 NMe₂] + Ga(NMe₂)₃ → [Sr with 2 NMe₂] + GaF(NMe₂)₂.", "r²SCAN+rVV10": 1.46, "HSE06-D3(BJ)": 1.39, "rev-vdW-DF2": 1.49, "RPBE": 1.8, "ωB97M-V": 1.48}], "agreement": {"margin": 0.03, "all methods but RPBE": {"on_each_member's_sign": {"agree": 5, "disagree": 0}, "on_each_pair's_order": {"agree": 7, "disagree": 0, "too_close_to_tell": 3}}, "all methods": {"on_each_member's_sign": {"agree": 5, "disagree": 0}, "on_each_pair's_order": {"agree": 7, "disagree": 1, "too_close_to_tell": 2}}, "HSE06-D3(BJ) against r²SCAN+rVV10": {"on_each_member's_sign": {"agree": 5, "disagree": 0}, "on_each_pair's_order": {"agree": 7, "disagree": 0, "too_close_to_tell": 3}, "mean_difference": -0.034, "mean_absolute_difference_as_percent_of_the_mean_size": 4.4, "mean_absolute_difference_in_changes_between_members_as_percent_of_their_mean_size": 8.2}, "rev-vdW-DF2 against r²SCAN+rVV10": {"on_each_member's_sign": {"agree": 5, "disagree": 0}, "on_each_pair's_order": {"agree": 7, "disagree": 0, "too_close_to_tell": 3}, "mean_difference": 0.056, "mean_absolute_difference_as_percent_of_the_mean_size": 8.8, "mean_absolute_difference_in_changes_between_members_as_percent_of_their_mean_size": 22.7}, "ωB97M-V against r²SCAN+rVV10": {"on_each_member's_sign": {"agree": 4, "disagree": 0}, "on_each_pair's_order": {"agree": 5, "disagree": 0, "too_close_to_tell": 1}, "mean_difference": 0.0475, "mean_absolute_difference_as_percent_of_the_mean_size": 4.0, "mean_absolute_difference_in_changes_between_members_as_percent_of_their_mean_size": 7.2}, "RPBE against r²SCAN+rVV10": {"on_each_member's_sign": {"agree": 5, "disagree": 0}, "on_each_pair's_order": {"agree": 7, "disagree": 1, "too_close_to_tell": 2}, "mean_difference": 0.426, "mean_absolute_difference_as_percent_of_the_mean_size": 40.9, "mean_absolute_difference_in_changes_between_members_as_percent_of_their_mean_size": 27.6}}}, {"quantity": "the energy of the whole removal from this site by that reagent, in eV", "methods_and_checks": ["A model of a step in thermal atomic layer etching. Materials and reagents are varied systematically, so this pair needn't be a known or workable etch. Each value is the energy of its equation's right side less the left, so a large positive one is a very unfavourable step. What isn't in square brackets is a gas. Each gas is the one written molecule, though some would condense or form dimers, as those of Al and Ga do strongly. Plane-wave PAW DFT, with no zero-point terms. Learned potentials proposed the structures, r²SCAN+rVV10 converged them, and any other method is a single point on those. RPBE has no dispersion term, so can put a state that dispersion binds, as it does a large adsorbed molecule, far too high. This sort missed our check against the temperatures at which chlorosilanes and TiCl₄ begin to etch fluoride powders, which tests only an order. Over 17 cases, the energy of an atom's whole removal from one flat face in r²SCAN+rVV10 put 28 of 38 like pairs (74%) in the measured order, where the mark was 75% and chance gives 50%. Those cases rest on seven slabs, and no other ligand or sort of surface was tested. With two or more ligands on the atom, one search alone can miss a far lower form. "], "members": [{"member": "BaF₂", "note": "[surface] + 2 Ga(NMe₂)₃ → [vacancy] + Ba(NMe₂)₂ + 2 GaF(NMe₂)₂.", "r²SCAN+rVV10": 7.93, "HSE06-D3(BJ)": 7.78, "rev-vdW-DF2": 7.42, "RPBE": 5.9, "ωB97M-V": 8.27}, {"member": "CaF₂", "note": "[surface] + 2 Ga(NMe₂)₃ → [vacancy] + Ca(NMe₂)₂ + 2 GaF(NMe₂)₂.", "r²SCAN+rVV10": 8.42, "HSE06-D3(BJ)": 8.33, "rev-vdW-DF2": 7.8, "RPBE": 6.28, "ωB97M-V": 8.64}, {"member": "CdF₂", "note": "[surface] + 2 Ga(NMe₂)₃ → [vacancy] + Cd(NMe₂)₂ + 2 GaF(NMe₂)₂.", "r²SCAN+rVV10": 4.64, "HSE06-D3(BJ)": 4.08, "rev-vdW-DF2": 3.59, "RPBE": 2.05, "ωB97M-V": 4.69}, {"member": "PbF₂", "note": "[surface] + 2 Ga(NMe₂)₃ → [vacancy] + Pb(NMe₂)₂ + 2 GaF(NMe₂)₂. With a first anionic ligand this site rebuilds locally, which in three cases gained only 0.1 to 0.2 eV in r²SCAN+rVV10. The other methods probably differ mostly over that, and not over the exchange. The vacancy rebuilds likewise. The whole face can rebuild to a lower form. Its own record lists a doubt.", "r²SCAN+rVV10": 3.11, "HSE06-D3(BJ)": 3.47, "rev-vdW-DF2": 3.58, "RPBE": 3.09, "ωB97M-V": 3.29}, {"member": "SrF₂", "note": "[surface] + 2 Ga(NMe₂)₃ → [vacancy] + Sr(NMe₂)₂ + 2 GaF(NMe₂)₂.", "r²SCAN+rVV10": 8.71, "HSE06-D3(BJ)": 8.56, "rev-vdW-DF2": 8.14, "RPBE": 6.63, "ωB97M-V": 8.91}], "agreement": {"margin": 0.03, "all methods but RPBE": {"on_each_member's_sign": {"agree": 5, "disagree": 0}, "on_each_pair's_order": {"agree": 9, "disagree": 0, "too_close_to_tell": 1}}, "all methods": {"on_each_member's_sign": {"agree": 5, "disagree": 0}, "on_each_pair's_order": {"agree": 9, "disagree": 1}}, "HSE06-D3(BJ) against r²SCAN+rVV10": {"on_each_member's_sign": {"agree": 5, "disagree": 0}, "on_each_pair's_order": {"agree": 10, "disagree": 0}, "mean_difference": -0.118, "mean_absolute_difference_as_percent_of_the_mean_size": 4.0, "mean_absolute_difference_in_changes_between_members_as_percent_of_their_mean_size": 12.7}, "rev-vdW-DF2 against r²SCAN+rVV10": {"on_each_member's_sign": {"agree": 5, "disagree": 0}, "on_each_pair's_order": {"agree": 9, "disagree": 0, "too_close_to_tell": 1}, "mean_difference": -0.456, "mean_absolute_difference_as_percent_of_the_mean_size": 9.8, "mean_absolute_difference_in_changes_between_members_as_percent_of_their_mean_size": 21.0}, "ωB97M-V against r²SCAN+rVV10": {"on_each_member's_sign": {"agree": 5, "disagree": 0}, "on_each_pair's_order": {"agree": 10, "disagree": 0}, "mean_difference": 0.198, "mean_absolute_difference_as_percent_of_the_mean_size": 3.0, "mean_absolute_difference_in_changes_between_members_as_percent_of_their_mean_size": 4.1}, "RPBE against r²SCAN+rVV10": {"on_each_member's_sign": {"agree": 5, "disagree": 0}, "on_each_pair's_order": {"agree": 9, "disagree": 1}, "mean_difference": -1.77, "mean_absolute_difference_as_percent_of_the_mean_size": 27.0, "mean_absolute_difference_in_changes_between_members_as_percent_of_their_mean_size": 35.0}}}]}